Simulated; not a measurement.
{"formula": "Cu3MnSe4", "space_group": "I-42m", "property": "Bader charges", "method": {"name": "r²SCAN, with Bader's analysis of the density", "program": "our DFT code", "known_error": "In our tests on over 100 crystals, our DFT code's and VASP's mean charges of an element differed by 0.01 e in the median, and by about 0.3 e at most, in perchlorates, where our DFT code's match a calculation with all the electrons."}, "notes": ["A Bader charge is not an oxidation state: in a salt it's usually smaller, and in an alloy it also counts how the atoms share the space.", "Our own script averages the atoms' charges, and gives any maximum of the density on a bond between two like atoms of a non-metal or metalloid to those atoms.", "Electrons between the atoms, as in an electride, count as an atom's unless the density has a maximum there.", "The remaining notes are on the crystal's structure and ground state.", "Without a U, r²SCAN can turn an insulating sulfide or selenide with moments into a metal, as r²SCAN did GaV₄S₈ in our tests, though most such metals had no gap in HSE06 either.", "r²SCAN can give a metal moments that are too large, or that the real one lacks, and can choose the wrong order."], "values": {"mean_charges_e": {"Cu": 0.51, "Mn": 1.1, "Se": -0.65}, "mean_basin_volumes_Å3": {"Cu": 14.4, "Mn": 13.8, "Se": 27.8}}, "structure": {"cell": {"a": 5.515, "c": 11.069}, "sites": [["Cu", "2a", 0, 0, 0], ["Cu", "4d", 0, 0.5, 0.25], ["Mn", "2b", 0, 0, 0.5], ["Se", "8i", 0.2533, 0.2533, 0.3732]], "relaxed_in": "r²SCAN", "starting_structure": "a calculated one from the Open Quantum Materials Database"}, "ground_state": {"method": "r²SCAN", "program": "our DFT code", "energy_above_hull_meV_per_atom": 42, "magnetic_order": "ferrimagnetic"}, "notes_on_the_results": {"notes": ["The remaining notes are on the crystal's structure and ground state.", "Another structure of this formula, one built by analogy with a form of Cu₃VSe₄, in space group P-43m, lies 10 meV per atom below the crystal."]}, "run_times": {"this_property": ["Our DFT code, r²SCAN single point with Bader charges (8 atoms, 600 k-points, spin-polarised): 2.0 min on 4 vCPUs (AMD EPYC)."]}}